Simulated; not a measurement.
{"formula": "C16H26Cl2N2O16", "space_group": "P-1", "property": "effective masses", "method": {"name": "r²SCAN+rVV10 without spin–orbit coupling or phonons, as the bare bands' conductivity masses, averaged over each edge's carriers at 300 K", "program": "The DFT code and BoltzTraP2 26.3.1"}, "notes": ["A carrier's mass is the harmonic mean over directions.", "The distance to the next band is the least at one k-point, among the states within 0.1 eV of the edge.", "A density-of-states mass gives the effective density of states at 300 K, and can lie under the conductivity mass where a band isn't parabolic.", "Values are capped at 50 mₑ. A heavier mass is only rough, and the interpolation's noise can make it far too light.", "Coordinates of k are in the reciprocal axes of the conventional cell.", "The remaining notes are on the crystal's structure and ground state.", "In a crystal of molecules, the gap in r²SCAN+rVV10 was typically 35 to 45% narrower than by G₀W₀ in our tests."], "caution": "The crystal's structure or ground state is in some doubt; see the notes after the results.", "values": {"electron_mass_mₑ": 13, "electron_masses_by_direction_mₑ": {"at 15° from [1−10]": 7.4, "at 10° from [110]": 17, "at 16° from the normal to the ab plane": 22}, "electron_density_of_states_mass_mₑ": 8.1, "effective_density_of_conduction_states_at_300_K_per_cm3": 5.8e+20, "conduction_bottom_at": "zone-boundary point k = (0.5, 0, 0)", "distance_to_the_next_conduction_band_eV": 0.32, "hole_mass_mₑ": 6.2, "hole_masses_by_direction_mₑ": {"at 3° from a": 2.2, "at 15° from the normal to the ac plane": 34, "at 2° from the normal to the ab plane": "over 50"}, "hole_density_of_states_mass_mₑ": 8.9, "effective_density_of_valence_states_at_300_K_per_cm3": 6.6e+20, "valence_top_at": "Γ", "distance_to_the_next_valence_band_eV": 0.45}, "structure": {"cell": {"a": 7.844, "b": 8.118, "c": 10.314, "alpha": 97.02, "beta": 116.37, "gamma": 104.99}, "sites": [["C", "2i", -0.0055, 0.4216, 0.1966], ["C", "2i", 0.0424, 0.5038, 0.5828], ["C", "2i", 0.231, 0.0729, 0.3848], ["C", "2i", 0.2417, 0.9204, 0.4442], ["C", "2i", 0.2516, 0.0657, 0.2542], ["C", "2i", 0.2718, 0.784, 0.377], ["C", "2i", 0.2966, 0.6267, 0.4318], ["C", "2i", 0.2839, 0.9257, 0.1959], ["H", "2i", 0.0694, 0.4783, 0.8427], ["H", "2i", 0.0697, 0.3825, 0.605], ["H", "2i", 0.1263, 0.706, 0.8449], ["H", "2i", 0.1049, 0.4146, 0.1614], ["H", "2i", 0.1435, 0.3627, 0.397], ["H", "2i", 0.184, 0.6156, 0.6532], ["H", "2i", 0.2118, 1.0259, 0.6052], ["H", "2i", 0.2448, 0.1726, 0.2011], ["H", "2i", 0.3066, 0.9121, 0.0997], ["H", "2i", 0.3638, 0.6581, 0.5535], ["H", "2i", 0.3937, 0.5795, 0.3988], ["H", "2i", 0.4141, 0.4022, 0.7273], ["H", "2i", 0.4217, 0.427, 0.1544], ["O", "2i", 0.2085, 0.2676, 0.9627], ["O", "2i", 0.262, 1.0046, 0.8911], ["O", "2i", 0.2236, 0.2021, 0.7387], ["O", "2i", 0.2246, 0.9151, 0.5667], ["O", "2i", 0.2092, 0.1984, 0.4526], ["O", "2i", 0.2944, 0.7883, 0.2539], ["O", "2i", 0.5222, 0.2852, 0.9761], ["O", "2i", 0.4991, 0.5192, 0.7378], ["N", "2i", 0.1006, 0.4709, 0.3644], ["Cl", "2i", 0.3064, 0.189, 0.8944]], "relaxed_in": "r²SCAN+rVV10", "starting_structure": "a measured one from the Crystallography Open Database"}, "ground_state": {"method": "r²SCAN+rVV10", "program": "dft", "energy_above_hull_meV_per_atom": 465, "magnetic_order": "none"}, "notes_on_the_results": {"notes": ["Holes, whose edge lies at Γ: 2.21 mₑ at 3° from a, 34.4 at 15° from the normal to the ac plane and 770 at 2° from the normal to the ab plane, with a harmonic mean of 6.20. Their density-of-states mass, with all bands and valleys, is 8.88 mₑ. At the edge's own wavevector, the next band lies 0.70 eV lower. Among the states within 0.1 eV of the edge, that vertical distance falls to about 0.45 eV.", "The remaining notes are on the crystal's structure and ground state.", "The crystal's relaxation moved far from the starting structure."], "on_the_method": {"known_error": "We have no test on crystals of molecules or on bands as narrow as its electrons' and holes', whose masses depend strongly on the functional, and whose real carriers often hop as small polarons."}}, "run_times": {"this_property": ["r²SCAN+rVV10 single point with band energies, 4 runs (62 atoms, 18 k-points): from 43 s to 1.9 min (both of those: bands at 320 k-points) on 16 vCPUs, summing to 4.5 min.", "BoltzTraP2, band interpolation and Boltzmann transport (62 atoms, 4 bands, 312 irreducible k-points): 3 s on 4 vCPUs (Intel Xeon).", "Together these used 72 vCPU-minutes."]}}